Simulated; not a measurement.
{"formula": "CsNdZnTe3", "space_group": "Cmcm", "property": "electric field gradients and quadrupole couplings", "method": {"name": "r²SCAN+rVV10", "program": "our DFT code", "known_error": "In our tests on 74 crystals, 83 quadrupole couplings of various elements lay typically 10% from the measured ones, and within 25% four times in five, though small ones can be far off."}, "notes": ["The gradients are for atoms at rest. Vzz is the tensor's principal value of largest size. A coupling is the size of eQVzz/h, for the isotope's tabulated quadrupole moment Q (Stone, IAEA, INDC(NDS)-0833, 2021). A site's number counts its element's sites in the structure's order.", "Spin–orbit coupling is left out, which can move the gradients at and beside Te. In our tests it moved some heavy elements' by next to nothing, and Bi's in Bi₂Se₃ by over half.", "Any hyperfine field from the 4f moments of Nd is left out.", "The remaining notes are on the crystal's structure and ground state.", "Nd is calculated as trivalent, with its 4f electrons held in the core, so their moment and levels are left out. Its PAW file is pslibrary's, regenerated with an added f projector that was set by agreement with VASP.", "The gap in r²SCAN+rVV10 is typically 20 to 30% too narrow, by our tests.", "With spin–orbit coupling a gap in r²SCAN+rVV10 is usually too narrow, so it needn't be nearer the real one than the gap without.", "The ground state's values with spin–orbit coupling are our DFT code's without it, plus the changes that VASP finds in r²SCAN, since our DFT code can't add it with our PAW files that hold 4f electrons in the core."], "caution": "The crystal's structure or ground state is in some doubt; see the notes after the results.", "values": {"sites": {"Cs": {"Vzz_1e21_V_per_m2": 2.46, "asymmetry": 0.66, "isotope": "133Cs", "quadrupole_coupling_size_MHz": 0.204, "highest_NQR_line_MHz": 0.042}, "Nd": {"Vzz_1e21_V_per_m2": null}, "Zn": {"Vzz_1e21_V_per_m2": -3.02, "asymmetry": 0.47, "Vzz_axis": "along c", "isotope": "67Zn", "quadrupole_coupling_size_MHz": 8.91, "highest_NQR_line_MHz": 2.57}, "Te1": {"Vzz_1e21_V_per_m2": 18.8, "asymmetry": 0.69}, "Te2": {"Vzz_1e21_V_per_m2": 25.3, "asymmetry": 0.07}}}, "structure": {"cell": {"a": 4.471, "b": 16.694, "c": 11.918}, "sites": [["Cs", "4c", 0, 0.2574, 0.25], ["Nd", "4a", 0, 0, 0], ["Zn", "4c", 0, 0.5407, 0.25], ["Te", "4c", 0, 0.9418, 0.25], ["Te", "8f", 0, 0.3736, 0.5635]], "relaxed_in": "r²SCAN+rVV10", "starting_structure": "a measured one from the Crystallography Open Database"}, "ground_state": {"method": "r²SCAN+rVV10", "program": "our DFT code", "energy_above_hull_meV_per_atom": 0, "magnetic_order_without_4f_moments": "none"}, "notes_on_the_results": {"notes": ["In 10²¹ V/m², Vzz comes out as +3.99 (asymmetry 0.34) at Nd. That isn't given as a value, since the 4f electrons are frozen as a round shell, which leaves out their own gradient.", "The remaining notes are on the crystal's structure and ground state.", "The ground state's band edges weren't searched for again with spin–orbit coupling, so its gap with that may be too wide."]}, "run_times": {"this_property": ["Our DFT code, r²SCAN+rVV10 single point with electric field gradients (12 atoms, 120 k-points): 14 s on 16 vCPUs (AMD EPYC)."]}}